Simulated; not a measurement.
{"formula": "CaZr(PO4)2", "space_group": "Pnma", "property": "electric field gradients and quadrupole couplings", "method": {"name": "r²SCAN", "program": "dft", "known_error": "In our tests on 74 crystals, 83 quadrupole couplings of various elements lay typically 10% from the measured ones, and within 25% four times in five, though small ones can be far off."}, "notes": ["The gradients are for atoms at rest. Vzz is the tensor's principal value of largest size. A coupling is the size of eQVzz/h, for the isotope's tabulated quadrupole moment Q (Stone, IAEA, INDC(NDS)-0833, 2021). A site's number counts its element's sites in the structure's order.", "The remaining notes are on the crystal's structure and ground state.", "The gap in r²SCAN is typically 20 to 30% too narrow, by our tests."], "values": {"sites": {"Ca": {"Vzz_1e21_V_per_m2": -4.53, "asymmetry": 0.71, "isotope": "43Ca", "quadrupole_coupling_size_MHz": 4.47, "highest_NQR_line_MHz": 0.906}, "Zr": {"Vzz_1e21_V_per_m2": -5.81, "asymmetry": 0.64, "isotope": "91Zr", "quadrupole_coupling_size_MHz": 24.7, "highest_NQR_line_MHz": 6.95}, "P1": {"Vzz_1e21_V_per_m2": -1.6, "asymmetry": 0.45}, "P2": {"Vzz_1e21_V_per_m2": -1.47, "asymmetry": 0.54}, "O1": {"Vzz_1e21_V_per_m2": 9.22, "asymmetry": 0.08, "Vzz_axis": "towards a neighbouring P", "isotope": "17O", "quadrupole_coupling_size_MHz": 5.71, "highest_NQR_line_MHz": 1.71}, "O2": {"Vzz_1e21_V_per_m2": 8.15, "asymmetry": 0.19, "Vzz_axis": "towards a neighbouring P", "isotope": "17O", "quadrupole_coupling_size_MHz": 5.04, "highest_NQR_line_MHz": 1.5}, "O3": {"Vzz_1e21_V_per_m2": 8.69, "asymmetry": 0.18, "Vzz_axis": "towards a neighbouring P", "isotope": "17O", "quadrupole_coupling_size_MHz": 5.38, "highest_NQR_line_MHz": 1.6}, "O4": {"Vzz_1e21_V_per_m2": 9.19, "asymmetry": 0.15, "Vzz_axis": "towards a neighbouring P", "isotope": "17O", "quadrupole_coupling_size_MHz": 5.69, "highest_NQR_line_MHz": 1.7}, "O5": {"Vzz_1e21_V_per_m2": 7.25, "asymmetry": 0.45, "Vzz_axis": "at 15° to its shortest bond (to P)", "isotope": "17O", "quadrupole_coupling_size_MHz": 4.49, "highest_NQR_line_MHz": 1.3}, "O6": {"Vzz_1e21_V_per_m2": 9.71, "asymmetry": 0.08, "Vzz_axis": "towards a neighbouring P", "isotope": "17O", "quadrupole_coupling_size_MHz": 6.01, "highest_NQR_line_MHz": 1.8}}}, "structure": {"cell": {"a": 6.239, "b": 6.736, "c": 14.58}, "sites": [["Ca", "4c", 0.054, 0.25, 0.1484], ["Zr", "4c", 0.1765, 0.25, 0.6089], ["P", "4c", 0.0435, 0.25, 0.3837], ["P", "4c", 0.1328, 0.25, 0.8528], ["O", "4c", 0.1724, 0.25, 0.7494], ["O", "4c", 0.1835, 0.25, 0.2979], ["O", "4c", 0.1991, 0.25, 0.4667], ["O", "4c", 0.3429, 0.25, 0.9045], ["O", "8d", 0.015, 0.5768, 0.1193], ["O", "8d", 0.1085, 0.5693, 0.6131]], "relaxed_in": "r²SCAN", "starting_structure": "a calculated one from the Materials Project"}, "ground_state": {"method": "r²SCAN", "program": "dft", "energy_above_hull_meV_per_atom": 0, "magnetic_order": "none"}, "notes_on_the_results": {"notes": ["By Löwdin's projections, O1's p orbital along the axis of Vzz holds 1.55 electrons, and the two across it 1.77 each on average; O4's p orbital along the axis of Vzz holds 1.54 electrons, and the two across it 1.77 each on average; O6's p orbital along the axis of Vzz holds 1.54 electrons, and the two across it 1.78 each on average. These counts move charge from anions to cations, so they compare only between sites with like neighbours, and to about 0.03 electron. In our tests such counts followed large changes of a gradient, but not always those of about 10%."]}, "run_times": {"this_property": ["r²SCAN single point with electric field gradients (48 atoms, 64 k-points): 15 s on 16 vCPUs (AMD EPYC).", "r²SCAN single point (48 atoms, 64 k-points): 31 s on 16 vCPUs (AMD EPYC).", "Together these used 12 vCPU-minutes."]}}